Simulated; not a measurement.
{"formula": "LaMgNi4", "space_group": "F-43m", "property": "surface energy and work function", "of": {"face": "(1 1 1)", "terminations": ["half a plane of Mg, with Ni at 0.49 Å beneath it as cut", "half a plane of Mg, with 3 Ni at 1.52 Å beneath it as cut"]}, "method": {"name": "r²SCAN on a slab", "program": "dft", "known_error": "In our r²SCAN tests on four faces of Fe and Ni, work functions were 0.25 to 1.0 eV too low, and Fe's mean surface energy matched measurement; other magnets' are untested."}, "notes": ["The slab was started in the crystal's magnetic order, and no other was tried at the face.", "The surface stress is rough: in our test on one face of a metal, it went from 0.8 to 1.9 N/m with the mesh and the thickness.", "The cut leaves half of one plane on each side, and a face that ends in a whole plane can have very different values.", "The cut breaks 27.6 Mg–Ni (2.93 Å), 13.8 La–Ni (2.94 Å), 13.8 Ni–Ni (2.46 Å) and 9.2 La–Mg (3.07 Å) bonds per nm², for the two new faces together.", "The slab's two sides differ, so its energy and stress are their means, and any pair of numbers is in the order of the terminations.", "The slab is bare and stoichiometric. A learned potential (PET-OMat) chose its cut and starting positions, from which r²SCAN relaxed it, with its middle held. A reconstruction may have been missed, and no other thickness was tried."], "caution": "The crystal's structure or ground state is in some doubt; see the notes after the results.", "structure": {"cell": {"a": 7.08}, "sites": [["La", "4a", 0, 0, 0], ["Mg", "4c", 0.25, 0.25, 0.25], ["Ni", "16e", 0.6231, 0.6231, 0.6231]], "relaxed_in": "r²SCAN", "starting_structure": "a calculated one from the Materials Project", "slab": {"atoms": 36, "thickness_A": 12.3, "surface_cell": {"a": 5.01, "b": 8.67, "gamma": 90.0}}}, "values": {"mean_surface_energy_J_per_m2": 1.5, "work_function_eV": [3.62, 3.72], "mean_tensile_surface_stress_averaged_over_directions_N_per_m": 1.4, "outer_atoms_move_out_from_slab_middle_A": [{"Mg": -0.22}, {"Mg": -0.13}]}, "ground_state": {"method": "r²SCAN", "program": "dft", "energy_above_hull_meV_per_atom": 0, "magnetic_order": "ferromagnetic", "kind_of_order_is_decided_in_this_method": false}, "notes_on_the_results": {"notes": ["Another cut of this face gives 1.56 J/m², as the mean of its two sides.", "Another cut of this face gives 1.55 J/m², as the mean of its two sides.", "The remaining notes are on the crystal's structure and ground state.", "The magnetic order is undecided, since the lowest states are too close to rank with confidence. DFT often gives a metal weak moments that the real one lacks, so this one's may not be real."]}, "run_times": {"this_property": ["The learned potential PET-OMat, first guess at the structure, which DFT may not use (6 atoms): 12 s on 4 vCPUs (AMD EPYC).", "The learned potential PET-OMat, screening and relaxations of candidate slabs, 3 runs (at most 96 atoms): from 58 s (1 face) to 3.4 min (7 faces) on 16 vCPUs, summing to 5.7 min.", "r²SCAN relaxation in a fixed cell, 8 runs (spin-polarised, cell with vacuum): from 71 s (18 atoms, 64 k-points, 4 steps) to 6.2 min (30 atoms, 48 k-points, 8 steps) on 16 vCPUs (AMD EPYC), summing to 28 min.", "r²SCAN single point, 11 runs (spin-polarised): from 46 s (18 atoms, 121 k-points, cell with vacuum) to 8.5 min (36 atoms, 77 k-points, cell with vacuum) on 16 vCPUs (AMD EPYC), summing to 36 min.", "r²SCAN single point (6 atoms, 1,936 k-points, spin-polarised): 3.5 min on 4 vCPUs (AMD EPYC).", "Together these used 19 vCPU-hours.", "These runs were for 8 cuts of its faces together."]}}